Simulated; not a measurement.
{"formula": "NaI", "space_group": "Fm-3m", "property": "relaxed structure and ground state", "method": {"name": "PBEsol", "program": "dft", "in_general": "The crystal is relaxed with density functional theory in a plane-wave PAW code, using PBEsol, a GGA functional, with spin. DFT starts from a learned potential's guess (PET-MAD or PET-OMat) where that lies near the starting structure, and from the starting structure too where the guess goes far. A few collinear magnetic orders are tried wherever a moment survives, and the relaxation keeps the starting symmetry unless such an order lowers it. All this is at 0 K, for perfectly ordered crystals, without zero-point energy, spin–orbit coupling, a Hubbard U or long-range dispersion forces.", "caveats": ["Spin–orbit coupling, which is left out, may narrow this gap. In our tests on 207 iodides, pooled over methods from PBE and r²SCAN to hybrids and G₀W₀, it took 0.2 eV off the gap in the median, and up to 0.5."]}, "values": {"volume_Å3_per_atom": 32.84, "density_g_per_cm3": 3.79, "formation_energy_eV_per_atom": -1.262, "band_gap_eV": 3.59, "least_direct_gap_eV": 3.59, "magnetic_order": "none"}, "structure": {"cell": {"a": 6.405}, "sites": [["Na", "4a", 0, 0, 0], ["I", "4b", 0.5, 0.5, 0.5]], "relaxed_in": "PBEsol", "starting_structure": "a measured one from the Crystallography Open Database", "before_relaxation": {"space_group": "Fm-3m", "cell": {"a": 6.473}, "sites": [["Na", "4a", 0, 0, 0], ["I", "4b", 0.5, 0.5, 0.5]]}}, "measured": ["Measured at an unlisted temperature: a = 6.473 Å (Wyckoff, Crystal Structures, volume 1, 1963; COD 9008681). The relaxed volume is 3.1% smaller."], "notes_on_the_results": {"notes": ["Relaxed NaI: space group Fm-3m, 2 atoms in the primitive cell, 32.84 Å³ per atom, 3.79 g/cm³", "Neighbours: Na has 6 I at 3.20 Å [NaI₆ octahedron]. I has 6 Na at 3.20 Å.", "Formation energy: −1.262 eV per atom, from bcc Na (space group Im-3m) and solid I₂ (space group Cmce).", "Magnetism: no moments survive from a start with parallel spins.", "Band gap (PBEsol): 3.59 eV, direct, at Γ. Spin–orbit coupling, which is left out, may narrow this gap. In our tests on 207 iodides, pooled over methods from PBE and r²SCAN to hybrids and G₀W₀, it took 0.2 eV off the gap in the median, and up to 0.5."]}, "run_times": {"this_calculation": ["PBEsol single point, 2 runs (2 atoms): 1 s (5×5×5 k-mesh, spin-polarised) and 1 s (8×8×8 k-mesh) on 4 vCPUs (Intel Xeon).", "PBEsol relaxation (2 atoms, 5×5×5 k-mesh, 4 steps): 9 s on 4 vCPUs (Intel Xeon).", "PBEsol single point with band energies, 2 runs (2 atoms, 5×5×5 k-mesh): 1 s (bands at 47 k-points) and 1 s (bands at 2 k-points) on 4 vCPUs (Intel Xeon).", "Together these used 52 vCPU-seconds."]}}